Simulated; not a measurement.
{"formula": "Sr2InRhO6", "space_group": "Fm-3m", "property": "orbital make-up of the electronic states", "method": {"name": "r²SCAN, with Löwdin's projections of the states", "program": "our DFT code", "known_error": "In our tests on 61 crystals, our DFT code and VASP agreed within 0.05 eV on a centre and 1 point on a share nine times in ten, but another choice of orbitals often changes a share by 10 to 60% of itself, and typically moves a centre by 0.1 eV, or by 0.3 for an early metal's d and 0.7 for a metal's p."}, "notes": ["Our DFT code projects the states on free atoms' orbitals, made orthogonal by Löwdin's method, and our own script averages over energy, so counts and shares are approximate.", "A shell's centre is the mean energy of the middle 80% of its filled states, over all its element's atoms, and its marks are the means around their 10% and 90% points. Its count includes its share of the bonds, so a formally empty shell has one too.", "What a shell has below the lowest energy that is counted, as in the 2s bands of N, O and F, is left out, so its count can be short.", "Energies are from the Fermi level, and states are counted down to −12 eV, or −17 for In 5s. A shell may have gaps between its marks, so its centre is a mean and needn't be a level. Weight in a distant band can pull a mark far out, and the centre too.", "Densities of states are of both spins, and are converged to about 5%, except beside narrow peaks and in dips. Those at the Fermi level are averaged over about 0.1 eV, so beside a steep edge they take in its tail.", "The rest of the states lies in shells that aren't named, such as most elements' outer s, or in no orbital, as between the atoms. Most metals' empty p shells aren't projected on, so their neighbours' counts and shares take in part of that weight.", "The empty d shell of Sr is projected on for the shares, and not for the counts.", "The d shell of Sr is wide enough to take in part of the neighbours' states, so its weight at the Fermi level can be too high.", "These states are calculated without spin–orbit coupling, which would split In 5p.", "The remaining notes are on the crystal's structure and ground state.", "Without a U, r²SCAN can turn an insulating oxide or halide with moments into a metal.", "r²SCAN can give a metal moments that are too large, or that the real one lacks, and can choose the wrong order."], "caution": "The crystal's structure or ground state is in some doubt; see the notes after the results.", "values": {"filled_shells": {"In 5s": {"electrons_per_atom": 0.4, "centre_eV": -6.86, "lower_mark_eV": -7.7, "upper_mark_eV": -4.2}, "In 5p": {"electrons_per_atom": 0.7, "centre_eV": -4.48, "lower_mark_eV": -6.4, "upper_mark_eV": -1.8}, "Rh 4d": {"electrons_per_atom": 6.6, "centre_eV": -4.46, "lower_mark_eV": -6.5, "upper_mark_eV": -0.5}, "O 2p": {"electrons_per_atom": 5.0, "centre_eV": -2.89, "lower_mark_eV": -5.9, "upper_mark_eV": -1.1}}, "states_at_the_fermi_level_per_eV_per_atom": 0.41, "mean_states_per_eV_per_atom_in_ranges_from_the_fermi_level": {"−1.5 to 0 eV": 0.49, "−0.3 to 0 eV": 0.3, "0 to 0.3 eV": 0.42, "0 to 1.5 eV": 0.14}, "shares_at_the_fermi_level_percent": {"Rh 4d": 51, "O 2p": 41, "Sr 4d": 3, "In 5p": 1, "the rest": 3}, "states_at_the_fermi_level_per_eV_per_atom_of_its_element": {"Sr 4d": 0.071, "In 5s": 0.002, "In 5p": 0.04, "Rh 4d": 2.1, "O 2p": 0.28}}, "structure": {"cell": {"a": 8.062}, "sites": [["Sr", "8c", 0.25, 0.25, 0.25], ["In", "4a", 0, 0, 0], ["Rh", "4b", 0.5, 0.5, 0.5], ["O", "24e", 0.2598, 0, 0]], "relaxed_in": "r²SCAN", "starting_structure": "a calculated one from the Alexandria database"}, "ground_state": {"method": "r²SCAN", "program": "our DFT code", "energy_above_hull_meV_per_atom": 37, "magnetic_order": "ferromagnetic"}, "notes_on_the_results": {"notes": ["Within 1.5 eV of the Fermi level the density of states, per eV and atom and averaged over about 0.1 eV, is highest (1.06) at the lower end of that range. Unaveraged, it is under 0.002, as in a gap or a very light band, from about +0.58 to +0.98 eV.", "The remaining notes are on the crystal's structure and ground state.", "The Rh ions lie on a symmetry axis and, by a rough count from the net moment, may have their d level partly filled. Uniform strains that split it led to no clearly lower state, but no run started from a Jahn–Teller distortion that alternates from ion to ion. So r²SCAN could have missed a gap that needs such a distortion, or an order of the orbitals or charges.", "The ground state leaves out spin–orbit coupling, which is strong on Rh, and can change or remove the moments, and with them the order and any gap."]}, "run_times": {"this_property": ["Our DFT code, r²SCAN single point with density of states, 2 runs (10 atoms, 8×8×8 k-mesh, 14×14×14 k-mesh for the density of states, spin-polarised): 8 to 21 s each on 16 vCPUs.", "Of these, the runs added for the analysis of the shells (methods run: r²SCAN) used 2.1 vCPU-minutes.", "Of these, the runs added for the analysis of the Fermi level (methods run: r²SCAN) used 5.6 vCPU-minutes.", "A calculation may also rest on runs that weren't added for it."]}}